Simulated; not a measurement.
{"formula": "SrCaAuSb", "space_group": "F-43m", "property": "relaxed structure and formation energy", "method": {"name": "r²SCAN+rVV10", "program": "our DFT code", "known_error": "On compounds with a large volume per atom in our tests, it missed measured formation enthalpies by 0.06 eV per atom and volumes by 1.7% on average. Its competing phases and elements may have used one too. Put on one zero, their energies agreed within 0.13 meV per atom in nine of ten, but about one magnetic run in fifty ended in another state."}, "notes": ["A learned potential took the relaxation's first steps, and DFT finished it. No distortion of lower symmetry was looked for, except any that an order of spins or orbitals brings, so the crystal may be unstable against one.", "The values with spin–orbit coupling rest on a further run, with no atom moved. All the others leave it out. In our tests on six compounds, our DFT code and VASP differed by 0.01 eV per atom on average in the coupling's effect on the formation energy.", "The hull is built from a list of measured and predicted phases of these elements, in the same method. Most of those were relaxed by a learned potential and then loosely by DFT, which in a few left the potential's cell as it was.", "In our tests the cohesive energies of 22 transition metals missed by 0.4 eV per atom on average, and a compound carries its elements' errors in proportion.", "Our list of phases has no other structure of this formula, so none was compared.", "Without spin–orbit coupling, a narrow gap in r²SCAN+rVV10 of a compound of Sb, Te, Hg or Tl can be too wide as well as too narrow.", "With spin–orbit coupling a gap in r²SCAN+rVV10 is usually too narrow, so it needn't be nearer the real one than the gap without."], "caution": "Some of these results are doubtful; see the notes after them.", "values": {"formation_energy_eV_per_atom": -1.018, "energy_above_hull_meV_per_atom": 47, "cohesive_energy_eV_per_atom": 3.71, "band_gap_eV": 0.67, "gap_is_direct": false, "least_direct_gap_eV": 0.8, "density_g_per_cm3": 6.63, "volume_Å3_per_atom": 27.94, "magnetic_order": "none", "formation_energy_with_spin_orbit_eV_per_atom": -1.001, "band_gap_with_spin_orbit_eV": 0.42, "least_direct_gap_with_spin_orbit_eV": 0.42, "dimensions_of_bonding": 3, "is_polar": false, "nearest_neighbours_Å": {"Ca–Au": 3.31, "Sr–Au": 3.31, "Sr–Sb": 3.31}, "neighbours": {"Sr": "4 Au at 3.31 Å, 4 Sb at 3.31 Å and 6 Ca at 3.82 Å", "Ca": "4 Au at 3.31 Å, 4 Sb at 3.31 Å and 6 Sr at 3.82 Å", "Au": "4 Ca at 3.31 Å and 4 Sr at 3.31 Å", "Sb": "4 Sr at 3.31 Å and 4 Ca at 3.31 Å"}, "shortest_distances_of_other_pairs_Å": {"Au–Sb": 3.82}, "lowest_mixture_of_other_formulas": [{"formula": "Ca5AuSb3", "space_group": "Cmc2_1", "share_of_atoms": 0.45, "formation_energy_eV_per_atom": -1.164, "structure_is_from": "our own calculations"}, {"formula": "Sr8AuSb5", "space_group": "I-4", "share_of_atoms": 0.28, "formation_energy_eV_per_atom": -1.204, "structure_is_by_analogy": true}, {"formula": "SrAu2", "space_group": "Imma", "share_of_atoms": 0.27, "formation_energy_eV_per_atom": -0.754, "structure_is_from": "the Materials Project"}], "energy_above_that_mixture_meV_per_atom": 47}, "structure": {"cell": {"a": 7.646}, "sites": [["Sr", "4a", 0, 0, 0], ["Ca", "4b", 0.5, 0.5, 0.5], ["Au", "4c", 0.25, 0.25, 0.25], ["Sb", "4d", 0.75, 0.75, 0.75]], "relaxed_in": "r²SCAN+rVV10", "before_relaxation": {"source": "a calculated one from the Alexandria database", "space_group": "F-43m", "cell": {"a": 7.733}, "sites": [["Sr", "4a", 0, 0, 0], ["Ca", "4b", 0.5, 0.5, 0.5], ["Au", "4c", 0.25, 0.25, 0.25], ["Sb", "4d", 0.75, 0.75, 0.75]]}}, "notes_on_the_results": {"notes": ["With a gap as narrow as this crystal's, r²SCAN+rVV10 can put the wrong valley lowest, as it does in Ge.", "The formation energy is relative to fcc Sr (ferromagnetic in r²SCAN+rVV10, unlike the real metal; the moments lower it by about 8 meV per atom), fcc Ca, fcc Au and rhombohedral Sb.", "No moments survive from a start with parallel spins.", "The band gap is indirect, from L to a point near k = (0.39, 0.01, 0). The least direct gap lies at L. Here k is in the reciprocal axes of the conventional cell."]}, "run_times": {"relaxation_and_ground_state": ["The learned potential PET-MAD, first guess at the structure, which DFT may not use (4 atoms): 17 s on 4 vCPUs (AMD EPYC).", "Our DFT code, r²SCAN+rVV10 single point, 4 runs (4 atoms): from 6 s (5×5×5 k-mesh) to 10 s (5×5×5 k-mesh, spin-polarised) on 4 vCPUs (AMD EPYC), summing to 31 s.", "Our DFT code, r²SCAN+rVV10 relaxation (4 atoms, 6×6×6 k-mesh, 4 steps): 12 s on 4 vCPUs (AMD EPYC).", "Our DFT code, r²SCAN+rVV10 single point with band energies, 4 runs (4 atoms, 6×6×6 k-mesh): from 8 s (bands at 40 k-points) to 13 s (bands at 47 k-points) on 4 vCPUs (AMD EPYC), summing to 40 s.", "Our DFT code, r²SCAN+rVV10+SOC single point with band energies (4 atoms, 5×5×5 k-mesh, bands at 10 k-points): 19 s on 4 vCPUs (AMD EPYC).", "Our DFT code, r²SCAN+rVV10+SOC single point with band energies (4 atoms, 5×5×5 k-mesh, with a search for the band edges over many further k-points): 9 s on 16 vCPUs (AMD EPYC).", "Together these used 10 vCPU-minutes."]}}